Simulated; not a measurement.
{"formula": "KCa4(BO3)3", "space_group": "Ama2", "property": "point defect", "of": {"defect": "Ca on K's site"}, "method": {"name": "HSE06 supercell at one k-point, with the atoms held where r²SCAN left them after a search in PBEsol, and corrected for its size", "program": "VASP 6.6.1, with our DFT code for the band gap and the permittivities, and pydefect 0.10.1 for the correction"}, "notes": ["Charges from +1 to −3 were calculated, in a supercell of 102 atoms whose images lie 10.6 Å apart. There, at one mean-value k-point, away from Γ, VASP relaxed 19 defect structures with PBEsol, and then, with r²SCAN, the best at each charge that the defect held. A relaxation stops, often at its first step in the second functional, once it is predicted to gain under 4 meV more in the first or 8 meV in the second, and that gain is counted. One that runs out of steps may have up to 50 meV left. The size correction (after Kumagai and Oba) uses a static permittivity of 9 to 25 by axis.", "The remaining notes are on the crystal's structure and ground state.", "The gap in r²SCAN is typically 20 to 30% too narrow, by our tests."], "caution": "Some of these results are doubtful; see the notes after them.", "structure": {"cell": {"a": 10.602, "b": 11.477, "c": 6.508}, "sites": [["K", "4b", 0.25, 0.0812, 0.0005], ["Ca", "4a", 0, 0, 0.469], ["Ca", "4b", 0.25, 0.3468, 0.2413], ["Ca", "8c", 0.0288, 0.2866, 0.6102], ["B", "4a", 0, 0, 0.8963], ["B", "4b", 0.25, 0.1211, 0.4438], ["B", "4b", 0.25, 0.3267, 0.8184], ["O", "4a", 0, 0, 0.1063], ["O", "4b", 0.25, 0.0342, 0.586], ["O", "4b", 0.25, 0.3523, 0.6134], ["O", "8c", 0.0264, 0.3983, 0.2909], ["O", "8c", 0.1376, 0.1657, 0.3636], ["O", "8c", 0.1379, 0.3087, 0.924]], "relaxed_in": "r²SCAN", "starting_structure": "a measured one from the Crystallography Open Database"}, "values": {"host_band_gap_eV": 6.49, "stable_charges": null, "transition_levels": [{"charges": "+1/-1", "above_valence_band_eV": null, "below_conduction_band_eV": null}, {"charges": "-1/-2", "above_valence_band_eV": null, "below_conduction_band_eV": null}, {"charges": "-2/-3", "above_valence_band_eV": null, "below_conduction_band_eV": null}]}, "ground_state": {"method": "r²SCAN", "program": "our DFT code", "energy_above_hull_meV_per_atom": 0, "magnetic_order": "none"}, "notes_on_the_results": {"notes": ["VASP then ran HSE06 on five of the defect's structures and on the perfect cell, with the atoms held. Those are the states that were stable in r²SCAN or might become so, and the hybrid hasn't tested any other charge. The valence-band top is the perfect cell's highest level, moved by r²SCAN's step from its k-point to the true top, and the gap of 6.5 eV is HSE06's by our DFT code.", "The study in r²SCAN has these doubts. At a charge of 0 the electron is loosely trapped. In our tests such ones came out up to 1.1 eV deeper than in HSE06, so that charge's energy and levels aren't settled. The closed shell at a charge of −1 came out unstable beside a stable open one, from whose structure it wasn't started. So a lower form or spin of it may have been missed, and its energy and levels aren't settled. Whether a charge more negative than 0 is stable isn't known, since that turns on an energy that this method can't give. The hybrid ran only on its structures, so a level beside a charge of −1 isn't settled here either.", "As the Fermi level rises through the gap, the defect's charge seems to go from +1 to −1, then −2, then −3. (+1/−1) isn't settled: at a charge of 0, the study in r²SCAN, with self-interaction taken out, traps its electron, and the hybrid binds it less than that study does, and by under 0.6 eV if at all, on a structure from that study. Whatever that state's energy, the charges +1 and −1 cross 5.74 eV above the valence-band top and 0.74 eV below the conduction-band bottom, so the donor level is at least that deep. The charge of −1 may not be stable at all, since the state at a charge of 0 may lie lower. (−1/−2) isn't settled, and came out 5.95 eV above the valence-band top and 0.53 eV below the conduction-band bottom. (−2/−3) isn't settled, and came out 6.16 eV above the valence-band top and 0.32 eV below the conduction-band bottom.", "Counting from the valence-band top, the study from r²SCAN's energies, in the same gap, has (+1/0) at 5.19 eV; (0/−2) unsettled at 6.02 eV; (−2/−3) at 6.16 eV. That study's energy at a charge of 0 isn't plain r²SCAN's, whose self-interaction tends to spread a carrier. The trapped electron's energy is taken from its orbital, as calculated in the same structure without that carrier. Not all of that study's levels are settled.", "At a charge of +1, it has 8 O at 2.43 to 2.72 Å, 4 B at 2.74 to 2.98 Å and 1 Ca at 3.28 Å, where K had 10 O at 2.73 to 3.24 Å, 4 B at 2.89 to 3.06 Å and 1 Ca at 3.17 Å (of which 2 O are now 3.50 Å away), and lies 0.3 Å off the site. At a charge of −1, it has 5 O at 2.28 to 2.55 Å, 3 B at 2.52 to 3.02 Å and 1 Ca at 3.22 Å, where K had 10 O at 2.73 to 3.24 Å, 4 B at 2.89 to 3.06 Å and 1 Ca at 3.17 Å (of which 1 B is now 3.67 Å away and 5 O are now 3.41 to 4.07 Å away), and lies 0.8 Å off the site, and one O atom has moved 0.7 Å away from the defect's site. At a charge of −2, with one unpaired electron and 49% of the atoms' spin on one B and one Ca, it has 6 O at 2.31 to 2.93 Å, 4 B at 2.40 to 3.02 Å and 1 Ca at 3.23 Å, where K had 10 O at 2.73 to 3.24 Å, 4 B at 2.89 to 3.06 Å and 1 Ca at 3.17 Å (of which 1 B is now 3.31 Å away and 4 O are now 3.17 to 3.63 Å away), and lies 0.6 Å off the site. At a charge of −3, it has 6 O at 2.33 to 3.02 Å, 4 B at 2.41 to 3.04 Å and 1 Ca at 3.19 Å, where K had 10 O at 2.73 to 3.24 Å, 4 B at 2.89 to 3.06 Å and 1 Ca at 3.17 Å (of which 1 B is now 3.36 Å away and 4 O are now 3.23 to 3.91 Å away), and lies 0.6 Å off the site.", "With self-interaction taken out, the study in r²SCAN traps an electron 1.30 eV from the conduction-band bottom, at a charge of 0. Methods can differ by half an eV or more on such a carrier, even on one structure.", "These further numbers aren't settled. A state at a charge of 0 isn't counted, since a carrier is bound less than in r²SCAN with its self-interaction taken out. If it is counted, then by HSE06's own states, at +1, 0, −1, −2 and −3, the metastable (+1/0) lies 0.53 eV below the conduction-band bottom.", "This Ca has its usual valence at a charge of +1, so at −1, −2 and −3 the last electrons may be trapped on the host's atoms beside it. Only the nearest neighbours are listed, so longer bonds may be left out.", "HSE06 often makes so wide a gap too narrow, by a few tenths of an eV or, in the widest, by over 2 eV, so levels may lie further from one edge or both than is given, and one just inside the true gap may be missed."], "on_the_method": {"known_error": "This sort of defect wasn't checked systematically, but donors' levels deeper than 0.1 eV were 0.3 eV from measured ones on average, and anion vacancies' 0.5 eV."}}, "run_times": {"this_property": ["Our DFT code, r²SCAN single point (34 atoms, 24 k-points): 20 s on 4 vCPUs (AMD EPYC).", "Our DFT code, HSE06 single point with band energies (34 atoms, 18 k-points, bands at 3 k-points): 2.5 min on 16 vCPUs (AMD EPYC).", "Our DFT code, r²SCAN single point with band energies (34 atoms, 75 k-points, bands at 4 k-points): 12 s on 16 vCPUs (AMD EPYC).", "Our DFT code, r²SCAN DFPT Γ-point phonons, permittivity and Born charges with their ground state (34 atoms, 24 k-points, further k-points of its own for the field's response): 1.7 min on 16 vCPUs (AMD EPYC).", "pydefect, finite-size charge corrections, 31 runs: 2 to 4 s each on 4 vCPUs, summing to 78 s.", "Its runs, timed or not, include those on the perfect crystal, and the semilocal search for the defect's structures."]}}